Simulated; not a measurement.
{"formula": "Ba3Yb2O5Cl2", "space_group": "I4/mmm", "property": "magnetic ground state among collinear orders", "method": {"name": "r²SCAN", "program": "dft", "known_error": "On compounds of Ce, Yb and the actinides in our tests, it told rightly whether a magnet has a net moment or is an antiferromagnet in 29 of 41, and gave moments to 30 of 43 that have no magnetic order."}, "notes": ["The moments are spins alone, and a site's is that within a sphere whose radius is about 0.4 of its atom's shortest bond.", "The values with spin–orbit coupling rest on a further run, with no atom moved and the spins started along c. All the others leave it out.", "r²SCAN binds trivalent Yb too weakly, by about 0.6 eV for each Yb atom beyond its usual error, and divalent YbCl₂ by 0.4, in our tests against measurement. It also puts Yb's filled 4f levels too high, which narrows the gap of a compound of divalent Yb or closes it.", "Beside the open 4f shell of trivalent Ce, Eu or Yb, the gap in r²SCAN usually opens at the 4f levels, and was 4 to 8 times too narrow in our tests on five oxides.", "With spin–orbit coupling a gap in r²SCAN is usually too narrow, so it needn't be nearer the real one than the gap without."], "caution": "Some of these results are doubtful; see the notes after them.", "structure": {"cell": {"a": 4.361, "c": 24.844}, "sites": [["Ba", "2a", 0, 0, 0], ["Ba", "4e", 0, 0, 0.1611], ["Yb", "4e", 0, 0, 0.4158], ["O", "2b", 0, 0, 0.5], ["O", "8g", 0, 0.5, 0.0949], ["Cl", "4e", 0, 0, 0.2954]], "relaxed_in": "r²SCAN", "starting_structure": "a calculated one from the Open Quantum Materials Database"}, "values": {"magnetic_order": "antiferromagnetic", "kind_of_order_is_decided_in_this_method": false, "net_moment_μB_per_formula_unit": 0.0, "site_moments_μB": {"Yb": [0.92, -0.92]}, "with_spin_orbit": {"sizes_of_spin_moments_μB": {"Yb": 0.85}}, "without_it_on_the_same_k_points": {"sizes_of_spin_moments_μB": {"Yb": 0.92}}, "list_of_orders_from_another_structure_or_filling": [{"order": "the ground state's order (spins opposed in all of the Yb–Yb pairs at 4.19 Å, all at 4.36 Å and half at 8.77 Å)", "energy_meV_per_magnetic_atom": -197}, {"order": "spins opposed in none of the Yb–Yb pairs at 4.19 Å, all at 4.36 Å and half at 8.77 Å", "energy_meV_per_magnetic_atom": -195}, {"order": "spins opposed in none of the Yb–Yb pairs at 4.19 Å, half at 4.36 Å and half at 8.77 Å", "energy_meV_per_magnetic_atom": -94}, {"order": "spins opposed in all of the Yb–Yb pairs at 4.19 Å, half at 4.36 Å and half at 8.77 Å", "energy_meV_per_magnetic_atom": -94}, {"order": "parallel spins", "energy_meV_per_magnetic_atom": 0}]}, "ground_state": {"method": "r²SCAN", "program": "dft", "energy_above_hull_meV_per_atom": 0}, "notes_on_the_results": {"notes": ["By their coarse meshes of k-points, the list's energies can be several meV off.", "The magnetic order is undecided, since the lowest states are too close to rank with confidence. One of them has a net moment of 2.0 μB per formula unit, and the values are for another. Spins are opposed in all of the Yb–Yb pairs at 4.18 Å and in all at 4.36 Å. The pairs that O bridges at over 140° are Yb–O–Yb at 4.18 Å (180°) and 4.36 Å (166°), all opposed.", "This is the lowest state found from 13 collinear starts. The list's distances and energies, per Yb, are from rougher runs with fewer k-points, on the structure to which parallel spins first relaxed. With the two compared states relaxed and with the full k-points, this state lies 0.8 meV per Yb below parallel spins. The gap depends on the order: in r²SCAN and on the same k-points, another state, with a net moment of 2.0 μB per formula unit, has a gap that is 0.27 eV narrower. The list leaves out further states, from +0.1 up. In the list, the state at 0 is a metal.", "Parallel spins gain 196 meV per Yb on leaving the crystal's symmetry, under which the electrons share a degenerate level's orbitals equally. That comes from filling some of those orbitals rather than others, together with the distortion, and mostly from the filling if the atoms hardly move. The comparison of the orders allows for it.", "Spin–orbit coupling, which the search of orders leaves out, splits an f shell's levels by itself, so the real crystal may gain nothing by distorting.", "In its magnetic order, a distortion strains the crystal by up to 0.2%, which is averaged out in the structure that is given.", "The list is from before parallel spins gained 196 meV per Yb, so its differences hold much of that gain, and aren't couplings of the spins."]}}